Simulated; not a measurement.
{"formula": "HfCrAl6", "space_group": "P4/mmm", "property": "electric field gradients and quadrupole couplings", "method": {"name": "r²SCAN", "program": "dft", "known_error": "In our tests on 74 crystals, none a known magnet or with a U, 83 quadrupole couplings lay typically 10% from the measured ones, but small ones can be far off, and in four salts with nearly degenerate d orbitals Fe's Mössbauer splittings were mostly 1.6 to 3 times too large."}, "notes": ["The gradients are for atoms at rest. Vzz is the tensor's principal value of largest size. A coupling is the size of eQVzz/h, for the isotope's tabulated quadrupole moment Q (Stone, IAEA, INDC(NDS)-0833, 2021). A site's number counts its element's sites in the structure's order.", "Spin–orbit coupling is left out, which can move the gradients at and beside Hf. In our tests it moved some heavy elements' by next to nothing, and Bi's in Bi₂Se₃ by over half.", "The gradients are those of the magnetic state, whose order, uneven filling of the orbitals or slight distortion can give a site a gradient or an asymmetry that the structure's symmetry forbids. Where it makes a site's atoms differ, the largest is given. An NQR line leaves out the hyperfine field of that order, which would split it.", "The remaining notes are on the crystal's structure and ground state.", "r²SCAN puts the magnetic metals Cr, Fe and Co too low in energy beside many of their compounds, so one that has been made can seem unstable, most of all where that element is among its competing phases.", "r²SCAN can give a metal moments that are too large, or that the real one lacks, and can choose the wrong order."], "caution": "Some of these results are doubtful; see the notes after them.", "structure": {"cell": {"a": 3.987, "c": 7.986}, "sites": [["Hf", "1a", 0, 0, 0], ["Cr", "1b", 0, 0, 0.5], ["Al", "1c", 0.5, 0.5, 0], ["Al", "1d", 0.5, 0.5, 0.5], ["Al", "4i", 0, 0.5, 0.2629]], "relaxed_in": "r²SCAN", "starting_structure": "a calculated one from the Alexandria database"}, "values": {"sites": {"Hf": {"Vzz_1e21_V_per_m2": -1.23, "asymmetry": 0.0, "isotope": "177Hf", "quadrupole_coupling_size_MHz": 100, "highest_NQR_line_MHz": 21.5}, "Cr": {"Vzz_1e21_V_per_m2": 0.49, "asymmetry": 0.0, "isotope": "53Cr", "quadrupole_coupling_size_MHz": 1.8, "highest_NQR_line_MHz": 0.898}, "Al1": {"Vzz_1e21_V_per_m2": 2.95, "asymmetry": 0.0, "Vzz_axis": "along c", "isotope": "27Al", "quadrupole_coupling_size_MHz": 10.5, "highest_NQR_line_MHz": 3.14}, "Al2": {"Vzz_1e21_V_per_m2": 0.33, "asymmetry": 0.0, "Vzz_axis": "along c", "isotope": "27Al", "quadrupole_coupling_size_MHz": 1.17, "highest_NQR_line_MHz": 0.352}, "Al3": {"Vzz_1e21_V_per_m2": 1.61, "asymmetry": 0.06, "Vzz_axis": "at right angles to c", "isotope": "27Al", "quadrupole_coupling_size_MHz": 5.69, "highest_NQR_line_MHz": 1.71}}}, "ground_state": {"method": "r²SCAN", "program": "dft", "energy_above_hull_meV_per_atom": 41, "magnetic_order": "ferromagnetic"}, "notes_on_the_results": {"notes": ["At Al2, a coarser mesh of k-points changes the gradient by 7%.", "By Löwdin's projections, Al1's p orbital along the axis of Vzz holds 0.59 electrons, and the two across it 0.76 each on average; Al2's p orbital along the axis of Vzz holds 0.72 electrons, and the two across it 0.79 each on average; Al3's p orbital along the axis of Vzz holds 0.66 electrons, and the two across it 0.78 each on average. These counts move charge from anions to cations, so they compare only between sites with like neighbours, and to about 0.03 electron. In our tests an imbalance of under 0.2 electron followed the gradient poorly.", "At Hf and Cr, a coarser mesh of k-points may change the gradient by up to a quarter, or by 0.04 × 10²¹ V/m² where it is small."]}, "run_times": {"this_property": ["r²SCAN single point with electric field gradients, 2 runs (8 atoms, spin-polarised): 12 s (1,440 k-points) and 36 s (3,150 k-points) on 16 vCPUs.", "r²SCAN single point (8 atoms, 648 k-points, spin-polarised): 21 s on 4 vCPUs (Intel Xeon).", "Together these used 14 vCPU-minutes."]}}